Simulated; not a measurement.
{"formula": "CuCr2O4", "space_group": "I4_1/amd", "property": "refractive index and optical absorption", "method": {"name": "r²SCAN+U by independent particles, moved to HSE06's gap, without excitons, local fields, phonons or spin–orbit coupling", "program": "dft", "known_error": "We have no test on magnets, and in our tests on 54 other crystals with direct gaps over 1.2 eV, it missed the refractive index measured below the gap by 3% on average."}, "notes": ["HSE06 can hold up moments and open a false gap in a compound that is really a metal, as many with one d electron or a mixed valence are.", "The onsets share the error of HSE06's gap. In our tests on 44 magnetic insulators of 3d metals, HSE06 missed the measured gap, mostly an edge of absorption, by 0.7 eV on average, and was usually too wide.", "Coordinates of k are in the reciprocal axes of the conventional cell.", "The remaining notes are on the crystal's structure and ground state.", "r²SCAN binds monovalent Cu in oxides too weakly against divalent Cu and the metal, by about 0.1 eV for each Cu atom in our test against measurement. So it makes Cu₂O unstable against CuO and Cu, though the real one is stable.", "r²SCAN+U can choose the wrong magnetic order, or give one to a crystal that really has none."], "caution": "Some of these results are doubtful; see the notes after them.", "structure": {"origin_choice": 2, "cell": {"a": 6.034, "c": 7.817}, "sites": [["Cu", "4a", 0, 0.75, 0.125], ["Cr", "8d", 0, 0, 0.5], ["O", "16h", 0, 0.0357, 0.2483]], "relaxed_in": "r²SCAN+U (U = 1 eV on Cr)", "starting_structure": "a measured one from the Crystallography Open Database"}, "values": {"refractive_index_at_long_wavelengths": 2.47, "electronic_permittivity": 6.1, "refractive_index_at_589_nm": 2.97, "refractive_index_at_589_nm_by_polarisation": {"across c": 2.8, "along c": 3.29}, "birefringence_at_long_wavelengths": 0.133, "birefringence_at_589_nm": 0.494, "abbe_number": null, "onset_of_direct_absorption_at_1_per_μm_eV": 2.29, "onset_above_band_gap_eV": 0.18, "onset_of_direct_absorption_at_10_per_μm_eV": 2.31, "direct_absorption_at_589_nm_per_μm": 0, "efficiency_of_an_ideal_solar_cell_0.5_μm_thick_by_direct_absorption_percent": 15.1}, "ground_state": {"method": "r²SCAN+U", "program": "dft", "energy_above_hull_meV_per_atom": 15, "magnetic_order": "ferrimagnetic"}, "notes_on_the_results": {"notes": ["Every transition is moved up by 2.02 eV, which makes the least direct gap 2.29 eV, as in HSE06. The band gap in HSE06 is 2.12 eV, and without phonons nothing is absorbed between the two.", "The transition across r²SCAN+U's least direct gap, at a point near k = (0.22, 0.22, 0.22), is weak: its Kane energy 2|p|²/m is 0.03 eV, as a mean over polarisations (0.00 across c and 0.09 along c). No transition at that point up to 3.0 eV higher has a mean Kane energy of 1 eV. But absorption is strong just above that gap, so the transition across the least direct gap doesn't describe the edge.", "The polarisations' onsets lie close together: their spread, from where one reaches 1 per μm to where all do, is 0.01 eV.", "Up to 9 eV, the mean ε₂, smoothed, has peaks of 6.8 at 2.8 eV, 2.4 at 4.3 eV and 5.8 at 8.5 eV.", "The mean index rises by 0.3988 from 656 to 486 nm, for an Abbe number of 5.0, which doesn't count, since the crystal absorbs at or near those wavelengths.", "Sunlight (AM1.5G) offers 12.2 mA/cm² above the band gap of 2.12 eV, of which a film 500 nm thick on a mirror, with no reflection at its front, absorbs 9.1. With only the radiative loss of a perfect absorber with that gap, a film's efficiency would be 15.1%. That is as uncertain as the absorption near the edge.", "The shift exceeds the gap that it corrects, so the strength of the absorption near the edge is uncertain. Where that absorption is strong, the index is uncertain too, even at long wavelengths. In a magnet one shift for all transitions is crude, and those within an ion's own shell, which colour many such crystals, are missing.", "The remaining notes are on the crystal's structure and ground state.", "The crystal has moments on Cu, which has no U, and in our tests on such compounds so narrow a gap in r²SCAN+U was typically a seventh of HSE06's."]}, "run_times": {"this_property": ["HSE06 single point with band energies (14 atoms, 75 k-points, bands at 2 k-points, spin-polarised): 99 s on 16 vCPUs (AMD EPYC).", "r²SCAN+U single point with independent-particle optics, 2 runs (14 atoms, 7×7×7 k-mesh, spin-polarised): 33 s (1 k-point for the optics, 37 empty bands) and 8.0 min (55 empty bands) on 4 vCPUs (AMD EPYC).", "Together these used 61 vCPU-minutes."]}}